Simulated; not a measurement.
{"formula": "LaYMg2", "space_group": "P4/mmm", "property": "relaxed structure and formation energy", "method": {"name": "r²SCAN", "program": "dft", "known_error": "On alloys and other crystals with few anions or none in our tests, it missed measured formation enthalpies by 0.05 eV per atom and volumes by 1.5% on average. Its competing phases and elements may have used any of our builds. Put on one zero, their energies agreed within 0.13 meV per atom in nine of ten, but about one magnetic run in fifty ended in another state."}, "notes": ["A learned potential took the relaxation's first steps, and DFT finished it. No distortion of lower symmetry was looked for, except any that an order of spins or orbitals brings, so the crystal may be unstable against one.", "The hull is built from a list of measured and predicted phases of these elements, in the same method. Most of those were relaxed by a learned potential and then loosely by DFT, which in a few left the potential's cell as it was.", "In our tests the cohesive energies of 22 transition metals missed by 0.4 eV per atom on average, and a compound carries its elements' errors in proportion.", "The states at the Fermi level are averaged over about 0.1 eV.", "The formation energy is relative to double hcp La, hcp Y (ferromagnetic in r²SCAN, unlike the real metal; the moments lower that metal by about 40 meV per Y atom) and hcp Mg."], "caution": "Some of these results are doubtful; see the notes after them.", "structure": {"cell": {"a": 3.853, "c": 7.962}, "sites": [["La", "1a", 0, 0, 0], ["Y", "1b", 0, 0, 0.5], ["Mg", "2h", 0.5, 0.5, 0.2682]], "relaxed_in": "r²SCAN", "before_relaxation": {"source": "a calculated one from the Alexandria database", "space_group": "P4/mmm", "cell": {"a": 3.857, "c": 7.857}, "sites": [["La", "1a", 0, 0, 0], ["Y", "1b", 0, 0, 0.5], ["Mg", "2h", 0.5, 0.5, 0.266]]}}, "values": {"formation_energy_eV_per_atom": -0.108, "energy_above_hull_meV_per_atom": 11, "cohesive_energy_eV_per_atom": 2.98, "band_gap_eV": 0.0, "states_at_fermi_level_per_eV_per_atom": 1.13, "unenhanced_sommerfeld_coefficient_mJ_per_K2_per_mol_of_atoms": 2.67, "density_g_per_cm3": 3.88, "volume_Å3_per_atom": 29.55, "magnetic_order": "ferrimagnetic", "kind_of_order_is_decided_in_this_method": false, "net_moment_μB_per_formula_unit": 0.02, "dimensions_of_bonding": 3, "is_polar": false, "nearest_neighbours_Å": {"Y–Mg": 3.29, "La–Mg": 3.46}, "neighbours": {"La": "8 Mg at 3.46 Å, 4 La at 3.85 Å and 2 Y at 3.98 Å", "Y": "8 Mg at 3.29 Å, 4 Y at 3.85 Å and 2 La at 3.98 Å", "Mg": "4 Y at 3.29 Å, 4 La at 3.46 Å and 1 Mg at 3.69 Å"}, "lowest_mixture_of_other_formulas": [{"formula": "LaMg", "space_group": "Pm-3m", "share_of_atoms": 0.5, "formation_energy_eV_per_atom": -0.125, "structure_is_from": "the Materials Project"}, {"formula": "YMg", "space_group": "Pm-3m", "share_of_atoms": 0.5, "formation_energy_eV_per_atom": -0.112, "structure_is_from": "the Materials Project"}], "energy_above_that_mixture_meV_per_atom": 11}, "notes_on_the_results": {"notes": ["Another structure of this formula, one from the Materials Project in space group Fm-3m, lies 8 meV per atom below the crystal. That structure has a formation energy of −0.116 eV per atom and 29.4 Å³ per atom, and is listed with 4 atoms in its primitive cell. On its own mesh of k-points, that structure's gap is zero in r²SCAN.", "The magnetic order is undecided, since the lowest states are too close to rank with confidence. DFT often gives a metal weak moments that the real one lacks, so this one's may not be real."]}, "run_times": {"relaxation_and_ground_state": ["The learned potential PET-MAD, first guess at the structure, which DFT may not use (4 atoms): 9 s on 4 vCPUs (Intel Xeon).", "r²SCAN single point, 10 runs: from 3 s (4 atoms, 294 k-points, light settings) to 36 s (8 atoms, 196 k-points, spin-polarised, light settings) on 4 vCPUs, summing to 2.1 min.", "r²SCAN relaxation (4 atoms, 300 k-points, spin-polarised, 4 steps): 13 s on 4 vCPUs (AMD EPYC).", "r²SCAN relaxation, 2 runs (4 atoms, 1,728 k-points): 8 s (5 steps) and 16 s (spin-polarised, 4 steps) on 16 vCPUs (AMD EPYC).", "r²SCAN single point with band energies (4 atoms, 1,728 k-points, bands at 175 k-points, spin-polarised): 12 s on 16 vCPUs (AMD EPYC).", "Together these used 19 vCPU-minutes."]}}